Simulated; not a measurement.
{"formula": "Ba4Pd2PtO10", "space_group": "P2_1/c", "property": "electric field gradients and quadrupole couplings", "method": {"name": "r²SCAN", "program": "dft", "known_error": "In our tests on 74 crystals, 83 quadrupole couplings of various elements lay typically 10% from the measured ones, and within 25% four times in five, though small ones can be far off."}, "notes": ["The gradients are for atoms at rest. Vzz is the tensor's principal value of largest size. A coupling is the size of eQVzz/h, for the isotope's tabulated quadrupole moment Q (Stone, IAEA, INDC(NDS)-0833, 2021). A site's number counts its element's sites in the structure's order.", "Spin–orbit coupling is left out, which can move the gradients at and beside Pt. In our tests it moved some heavy elements' by next to nothing, and Bi's in Bi₂Se₃ by over half.", "The remaining notes are on the crystal's structure and ground state.", "In our tests on compounds of Rh, Ir, Pd, Pt or Au with oxygen or a halogen, the gap in r²SCAN was typically 30 to 50% narrower than HSE06's, which may itself be too wide."], "caution": "Some of these results are doubtful; see the notes after them.", "values": {"sites": {"Ba1": {"Vzz_1e21_V_per_m2": 13.1, "asymmetry": 0.86, "isotope": "137Ba", "quadrupole_coupling_size_MHz": 74.7, "highest_NQR_line_MHz": 41.7}, "Ba2": {"Vzz_1e21_V_per_m2": 9.76, "asymmetry": 0.83, "isotope": "137Ba", "quadrupole_coupling_size_MHz": 55.7, "highest_NQR_line_MHz": 30.9}, "Pd": {"Vzz_1e21_V_per_m2": null}, "Pt": {"Vzz_1e21_V_per_m2": null}, "O1": {"Vzz_1e21_V_per_m2": -11.0, "asymmetry": 0.63, "Vzz_axis": "at 89° to its shortest bond (to Pt)", "isotope": "17O", "quadrupole_coupling_size_MHz": 6.79, "highest_NQR_line_MHz": 1.91}, "O2": {"Vzz_1e21_V_per_m2": -13.4, "asymmetry": 0.23, "Vzz_axis": "at 89° to its shortest bond (to Pt)", "isotope": "17O", "quadrupole_coupling_size_MHz": 8.31, "highest_NQR_line_MHz": 2.47}, "O3": {"Vzz_1e21_V_per_m2": -12.8, "asymmetry": 0.23, "Vzz_axis": "at 88° to its shortest bond (to Pt)", "isotope": "17O", "quadrupole_coupling_size_MHz": 7.91, "highest_NQR_line_MHz": 2.35}, "O4": {"Vzz_1e21_V_per_m2": 15.8, "asymmetry": 0.66, "Vzz_axis": "at 16° to its shortest bond (to Pd)", "isotope": "17O", "quadrupole_coupling_size_MHz": 9.78, "highest_NQR_line_MHz": 2.74}, "O5": {"Vzz_1e21_V_per_m2": 16.2, "asymmetry": 0.04, "Vzz_axis": "towards a neighbouring Pd", "isotope": "17O", "quadrupole_coupling_size_MHz": 10.0, "highest_NQR_line_MHz": 3.01}}}, "structure": {"cell": {"a": 7.246, "b": 13.456, "c": 5.733, "beta": 111.71}, "sites": [["Ba", "4e", 0.0725, 0.1405, 0.5221], ["Ba", "4e", 0.4731, 0.1106, 0.2267], ["Pd", "4e", 0.2599, 0.6547, 0.6522], ["Pt", "2a", 0, 0, 0], ["O", "4e", 0.0576, 0.1484, 0.0034], ["O", "4e", 0.2165, 0.5485, 0.3835], ["O", "4e", 0.2172, 0.5298, 0.8347], ["O", "4e", 0.2523, 0.7234, 0.9592], ["O", "4e", 0.4478, 0.1517, 0.7163]], "relaxed_in": "r²SCAN", "starting_structure": "a guess, made by putting other elements into another crystal's structure, and relaxing or resizing it with learned potentials"}, "ground_state": {"method": "r²SCAN", "program": "dft", "energy_above_hull_meV_per_atom": 11, "magnetic_order": "none"}, "notes_on_the_results": {"notes": ["In 10²¹ V/m², Vzz comes out as −3.5 (asymmetry 0.89) at Pd and −4.2 (asymmetry 0.96) at Pt. That isn't given as a value, since it's what is left of large parts that cancel, on which our codes have disagreed.", "By Löwdin's projections, O2's p orbital along the axis of Vzz holds 1.83 electrons, and the two across it 1.52 each on average; O4's p orbital along the axis of Vzz holds 1.40 electrons, and the two across it 1.75 each on average; O5's p orbital along the axis of Vzz holds 1.35 electrons, and the two across it 1.78 each on average. These counts move charge from anions to cations, so they compare only between sites with like neighbours, and to about 0.03 electron. In our tests such counts followed large changes of a gradient, but not always those of about 10%.", "Where the asymmetry is near 1, Vzz's sign and axis say little.", "The remaining notes are on the crystal's structure and ground state.", "The crystal's relaxation began in space group Pc with 34 atoms in the primitive cell, and ended within 0.03 Å of the higher symmetry of space group P2_1/c."]}, "run_times": {"this_property": ["r²SCAN single point with electric field gradients (34 atoms, 80 k-points): 34 s on 16 vCPUs (AMD EPYC).", "r²SCAN single point (34 atoms, 80 k-points): 50 s on 16 vCPUs (AMD EPYC).", "Together these used 22 vCPU-minutes."]}}